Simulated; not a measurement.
{"formula": "Cr3C", "space_group": "Cmcm", "property": "magnetic ground state among collinear orders", "method": {"name": "r²SCAN", "program": "dft", "known_error": "On metals of V to Ni other than oxides and halides in our tests, it told rightly whether a magnet has a net moment or is an antiferromagnet in 82 of 96, made strong magnets' net moments 14% too large on average, and gave moments to 13 of 22 that have no magnetic order. Its competing phases and elements may have used any of our builds. Put on one zero, their energies agreed within 0.13 meV per atom in nine of ten, but about one magnetic run in fifty ended in another state."}, "notes": ["The moments are spins alone, and a site's is that within a sphere whose radius is about 0.4 of its atom's shortest bond.", "A label such as Cr1 counts that element's sites, in the structure's order.", "r²SCAN puts the magnetic metals Cr, Fe and Co too low in energy beside many of their compounds, so one that has been made can seem unstable, most of all where that element is among its competing phases.", "Plain r²SCAN's moments in the antiferromagnetic metals that we tested were about right where the measured ones are large, but 1 to 2 μB too high where those are about 2 μB or less. Plain r²SCAN also gives moments, small or large, to many metals that have no magnetic order."], "caution": "Some of these results are doubtful; see the notes after them.", "values": {"magnetic_order": "antiferromagnetic", "kind_of_order_is_decided_in_this_method": true, "net_moment_μB_per_formula_unit": 0.0, "site_moments_μB": {"Cr1": [1.81, -1.81], "Cr2": [1.34, -1.34], "C": [0.16, -0.16]}, "list_of_orders": [{"order": "the ground state's order (spins opposed in all of the Cr2–Cr2 pairs at 2.41 Å, none at 2.46 Å, all of the Cr1–Cr2 pairs at 2.58 Å, all at 2.68 Å and none of the Cr1–Cr1 pairs at 3.51 Å)", "energy_meV_per_magnetic_atom": -87}, {"order": "spins opposed in all of the Cr2–Cr2 pairs at 2.41 Å, none at 2.46 Å, none of the Cr1–Cr2 pairs at 2.58 Å, all at 2.68 Å and all of the Cr1–Cr1 pairs at 3.51 Å (0.7 to 1.5 μB on Cr)", "energy_meV_per_magnetic_atom": -11.7}, {"order": "spins opposed in none of the Cr2–Cr2 pairs at 2.41 Å, none at 2.46 Å, all of the Cr1–Cr2 pairs at 2.58 Å, all at 2.68 Å and none of the Cr1–Cr1 pairs at 3.51 Å (0.6 to 1.4 μB on Cr)", "energy_meV_per_magnetic_atom": 0}]}, "structure": {"cell": {"a": 2.826, "b": 8.743, "c": 6.569}, "sites": [["Cr", "4c", 0, 0.0708, 0.25], ["Cr", "8f", 0, 0.3514, 0.0627], ["C", "4c", 0, 0.7472, 0.25]], "relaxed_in": "r²SCAN", "starting_structure": "a calculated one from the Alexandria database"}, "ground_state": {"method": "r²SCAN", "program": "dft", "energy_above_hull_meV_per_atom": 116}, "notes_on_the_results": {"notes": ["By their coarse meshes of k-points, the list's energies can be several meV off.", "Spins are opposed in all of the Cr2–Cr2 pairs at 2.41 Å and in none at 2.46 Å. The spins form alternating (100) layers, 1.4 Å apart.", "This is the lowest state found from 36 collinear starts. The list's distances and energies, per Cr, are from rougher runs with fewer k-points, on one structure close to the final one. With the two compared states relaxed and with the full k-points, this state lies 42 meV per Cr below the state without moments. The list leaves out further states, from +1.9 up."]}}